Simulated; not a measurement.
{"material": "amorphous SiO₂/largely crystalline HfO₂ with an oxide layer of 75% Nb and 25% Ga", "family": "dipole layers between amorphous silica and largely crystalline hafnia", "design": {"dopant": "Ga", "codopant": "Nb", "share": 75}, "added_cations_1e14_per_cm2": {"Ga": 1.81, "Nb": 5.44}, "method": "Learned potentials made this structure. NEP89 quenched the two films, and PET-MAD relaxed them, and then, with every mass set to 25 u, melted the middle of the stack at 5000 K, held it at 3200 K for 4.5 ps, cooled it to 1400 K in 9 ps and then to 100 K, and relaxed it. r²SCAN at 500 eV (PAW, Γ point, dipole correction) then relaxed it for up to 12 steps, towards 0.12 eV/Å. Atoms tagged 0 stayed where the potentials put them, and those tagged 2 moved as one body. The undoped stacks' and crystalline oxides' values were calculated beforehand in the DFT code, with the same PAW files. A threshold shift is the vacuum step of a blank, which is the same stack with a layer of HfO₂, less this stack's.", "check_against_measurements": "This method missed its check: for six elements, differences between mean shifts were 0.32 V off, where 0.25 was allowed and predicting no change gives 0.44. That supports a large change's direction, and not its size. The other quantities are unchecked. No measured shift was compared for Ga. No measured shift was compared for Nb.", "limits": "There is no silicon channel, gate metal or fixed charge, and the layer was put at the interface by hand. The potentials have no explicit long-range electrostatics. PET-MAD's energies favour large dipoles more than r²SCAN's do, so it probably exaggerates differences between layers. The slab's free faces can set its gap. The melt's height is fixed by an assumed volume for each oxide, which the added thickness mostly repeats.", "note": "This is one small glass. Its step scatters from glass to glass by 0.6 to 1.2 V, depending on the layer, so only the mean of many is a prediction. A state's shares are as the DFT code divides it among the atoms, and another division would give other shares.", "zero_of_the_shifts": "The blank only adds HfO₂ to HfO₂, which should shift nothing, yet its vacuum step lies 0.26 ± 0.05 V from that of the stack with no layer, for an unknown cause. So the zero of these shifts is unsure by about that much, and those from the blank were mostly more negative than the measured ones. This layer's mean shift is negative from the blank and positive from the stack with no layer, so the calculation doesn't show which way it moves a threshold.", "threshold_shift_of_all_cells_V": {"mean": -0.053, "standard_error": 0.064, "cells": 125, "mean_from_the_stack_with_no_layer": 0.201}, "r2SCAN": {"vacuum_step_hafnia_less_silica_eV": -3.079, "slab_gap_eV": 1.825, "highest_filled_state_shares": {"O": 0.95, "Si": 0.04, "Hf": 0.0, "Nb": 0.0, "Ga": 0.01}, "lowest_empty_state_shares": {"O": 0.33, "Si": 0.0, "Hf": 0.04, "Nb": 0.63, "Ga": 0.0}, "threshold_shift_V": 0.693, "largest_force_left_eV_per_angstrom": 0.077, "dopants": {"Ga": {"effective_coordination_number": 4.86, "oxygen_bond_angstrom": 1.878, "share_of_its_oxygens_on_Si": 0.4, "share_of_its_oxygens_on_Hf": 0.6}, "Nb": {"effective_coordination_number": 4.7, "oxygen_bond_angstrom": 1.919, "share_of_its_oxygens_on_Si": 0.25, "share_of_its_oxygens_on_Hf": 0.71}}, "Si_O_Si_bridges": 42, "oxygens_on_one_Si": 12, "O_O_bonds": 0}, "structure_from_the_learned_potentials": {"cell_angstrom": [10.5, 10.5, 30.0], "elements": "O Si Si Si O O O Si O O O Si Si O Si O Si Si Si O Si O O Si O O O Si Si O O O O O Si O O Si O O Si O O O O Si O O Si O O O O Si O Si O O O Si Si O O Si O O O O O O O O Hf O O Hf O O O O Hf O O Hf Hf O Hf O O O Hf O Hf O O O O O Hf O Hf O O O Hf O O Hf O O Hf Hf O O Hf O O O O Hf Hf O O O O Hf O Hf O O Hf O O O Hf O O O Hf O Hf O O Hf O Nb O O O Nb Ga O O O Nb O O O O Ga Nb O Nb O Nb O O O O O", "tags": "11100011111001000110111001011001110001011000001100101011000001110010000121212211121221122211111221212111221211112122221122111122221211222222112111111111111111111111111111", "positions_angstrom": [[3.656, 3.122, 12.582], [4.336, 4.274, 11.658], [6.357, 7.438, 9.429], [1.159, 3.825, 6.227], [6.919, 7.622, 6.243], [6.469, 1.469, 6.464], [10.117, 4.091, 10.127], [8.872, 3.628, 11.065], [1.912, 10.172, 13.465], [8.01, 0.493, 11.397], [10.031, 5.103, 15.778], [8.874, 3.632, 6.552], [10.361, 4.846, 8.728], [2.069, 2.061, 14.444], [3.841, 4.795, 6.031], [1.033, 4.197, 7.814], [7.846, 0.888, 7.142], [7.22, 1.215, 10.149], [4.672, 9.971, 10.208], [4.77, 3.497, 5.632], [6.979, 5.67, 12.048], [0.006, 0.726, 10.751], [9.809, 0.499, 13.438], [8.081, 8.376, 7.127], [1.217, 0.791, 8.464], [8.397, 4.936, 11.866], [1.856, 8.238, 7.645], [2.512, 0.483, 14.654], [0.797, 10.274, 9.699], [8.982, 2.022, 6.846], [10.392, 9.069, 9.096], [5.87, 4.487, 12.121], [5.498, 8.598, 10.068], [7.019, 6.484, 13.462], [2.26, 1.358, 7.361], [3.602, 4.779, 7.63], [3.718, 9.927, 8.854], [9.466, 1.007, 11.915], [2.317, 4.683, 5.438], [7.676, 2.805, 10.291], [2.807, 3.403, 13.941], [7.567, 8.204, 8.686], [1.594, 2.268, 6.212], [10.159, 4.002, 5.601], [4.715, 6.122, 5.709], [6.066, 3.047, 6.515], [3.607, 5.692, 11.889], [5.653, 0.815, 10.174], [0.318, 7.854, 8.12], [0.245, 6.421, 8.894], [1.826, 9.426, 10.534], [8.157, 9.908, 6.585], [6.454, 8.848, 14.361], [4.162, 3.597, 8.572], [9.436, 2.611, 12.198], [7.065, 7.4, 14.808], [7.372, 3.883, 5.991], [3.384, 2.216, 8.173], [7.768, 0.681, 8.727], [3.17, 9.232, 7.478], [5.41, 7.195, 6.719], [4.143, 3.881, 10.126], [6.775, 6.503, 10.678], [2.763, 6.147, 13.206], [5.585, 6.609, 8.234], [2.811, 0.039, 6.585], [4.11, 9.911, 11.701], [9.612, 7.793, 6.999], [8.996, 4.578, 7.875], [4.389, 8.449, 6.787], [5.712, 3.369, 8.087], [3.83, 6.333, 14.465], [4.103, 0.072, 24.133], [8.616, 7.476, 15.426], [5.575, 0.073, 22.748], [9.643, 0.287, 20.731], [2.81, 8.83, 24.505], [8.095, 7.072, 22.554], [7.242, 0.967, 14.292], [6.745, 8.792, 21.03], [8.661, 9.502, 18.072], [8.099, 3.572, 22.555], [2.396, 7.385, 18.951], [4.103, 3.573, 24.136], [6.687, 5.326, 23.039], [4.091, 1.145, 20.485], [10.045, 3.855, 17.383], [5.57, 7.074, 22.746], [0.004, 1.822, 24.556], [0.004, 8.824, 24.558], [6.792, 2.988, 17.342], [9.38, 5.987, 20.269], [8.777, 3.997, 20.497], [6.371, 1.936, 20.999], [1.514, 5.821, 20.753], [2.85, 0.074, 22.547], [5.251, 8.822, 24.561], [10.224, 0.47, 18.773], [9.355, 3.572, 24.136], [1.401, 8.848, 20.932], [1.437, 5.327, 23.034], [1.218, 1.234, 20.772], [2.814, 2.918, 19.189], [0.915, 2.427, 17.131], [1.44, 1.825, 23.032], [0.319, 7.076, 22.743], [7.025, 5.188, 20.892], [6.69, 1.823, 23.041], [1.95, 10.397, 16.06], [9.174, 2.108, 20.871], [4.646, 3.087, 20.457], [7.592, 7.101, 20.316], [5.575, 3.574, 22.749], [6.914, 9.367, 16.766], [1.439, 8.825, 23.031], [0.324, 0.074, 22.742], [0.002, 5.324, 24.558], [5.248, 5.324, 24.562], [3.993, 8.277, 16.853], [2.176, 4.842, 19.059], [9.353, 7.074, 24.135], [8.101, 0.067, 22.555], [9.237, 10.364, 16.224], [0.344, 3.596, 19.323], [6.156, 1.268, 16.639], [5.844, 0.01, 20.368], [2.848, 3.575, 22.552], [9.358, 0.071, 24.135], [8.061, 5.326, 24.509], [8.064, 1.825, 24.51], [2.127, 8.839, 17.224], [2.808, 5.329, 24.505], [2.345, 10.43, 18.674], [6.142, 4.367, 16.198], [6.688, 8.823, 23.039], [2.843, 7.083, 22.549], [0.322, 3.576, 22.743], [2.811, 1.826, 24.504], [4.1, 7.075, 24.134], [5.252, 1.823, 24.561], [0.376, 7.355, 19.832], [4.153, 9.038, 20.811], [8.061, 8.823, 24.512], [3.634, 7.137, 20.532], [3.889, 5.064, 20.271], [4.513, 5.34, 15.929], [8.763, 2.675, 16.122], [1.929, 4.77, 13.672], [0.418, 5.762, 17.998], [8.958, 1.129, 15.003], [2.756, 10.29, 20.604], [0.005, 8.3, 17.868], [3.856, 3.759, 15.139], [9.302, 8.66, 20.184], [10.231, 6.851, 16.317], [8.319, 3.792, 18.509], [5.532, 3.18, 18.769], [5.29, 9.768, 18.605], [7.704, 7.674, 18.362], [2.524, 9.122, 12.15], [5.659, 8.176, 17.764], [3.399, 5.306, 17.388], [1.371, 1.619, 18.778], [1.301, 7.53, 15.761], [5.952, 10.468, 15.291], [4.189, 0.331, 14.806], [6.056, 6.878, 16.022], [7.772, 0.15, 19.43], [2.022, 7.481, 12.831], [5.441, 7.107, 19.364]]}, "structure_after_r2SCAN": {"cell_angstrom": [10.5, 10.5, 30.0], "elements": "O Si Si Si O O O Si O O O Si Si O Si O Si Si Si O Si O O Si O O O Si Si O O O O O Si O O Si O O Si O O O O Si O O Si O O O O Si O Si O O O Si Si O O Si O O O O O O O O Hf O O Hf O O O O Hf O O Hf Hf O Hf O O O Hf O Hf O O O O O Hf O Hf O O O Hf O O Hf O O Hf Hf O O Hf O O O O Hf Hf O O O O Hf O Hf O O Hf O O O Hf O O O Hf O Hf O O Hf O Nb O O O Nb Ga O O O Nb O O O O Ga Nb O Nb O Nb O O O O O", "tags": "11100011111001000110111001011001110001011000001100101011000001110010000121212211121221122211111221212111221211112122221122111122221211222222112111111111111111111111111111", "positions_angstrom": [[3.504, 3.269, 12.612], [4.206, 4.364, 11.634], [6.344, 7.455, 9.416], [1.159, 3.825, 6.227], [6.919, 7.622, 6.243], [6.469, 1.469, 6.464], [10.045, 4.152, 10.166], [8.798, 3.665, 11.094], [1.689, 10.291, 13.282], [7.952, 0.498, 11.363], [9.69, 5.401, 15.547], [8.874, 3.632, 6.552], [10.361, 4.846, 8.728], [1.692, 2.225, 14.217], [3.841, 4.795, 6.031], [1.033, 4.197, 7.814], [7.846, 0.888, 7.142], [7.178, 1.236, 10.12], [4.656, 9.979, 10.204], [4.77, 3.497, 5.632], [6.867, 5.716, 12.044], [-0.046, 0.741, 10.734], [9.627, 0.504, 13.427], [8.081, 8.376, 7.127], [1.217, 0.791, 8.464], [8.266, 4.912, 11.974], [1.856, 8.238, 7.645], [2.212, 0.682, 14.445], [0.758, 10.303, 9.67], [8.982, 2.022, 6.846], [10.392, 9.069, 9.096], [5.71, 4.59, 12.159], [5.502, 8.61, 10.094], [6.796, 6.636, 13.396], [2.26, 1.358, 7.361], [3.602, 4.779, 7.63], [3.718, 9.927, 8.854], [9.401, 1.003, 11.88], [2.317, 4.683, 5.438], [7.624, 2.828, 10.306], [2.463, 3.58, 13.817], [7.567, 8.204, 8.686], [1.594, 2.268, 6.212], [10.159, 4.002, 5.601], [4.715, 6.122, 5.709], [6.066, 3.047, 6.515], [3.424, 5.773, 11.744], [5.615, 0.838, 10.159], [0.318, 7.854, 8.12], [0.245, 6.421, 8.894], [1.85, 9.508, 10.447], [8.157, 9.908, 6.585], [6.118, 9.084, 14.138], [4.162, 3.597, 8.572], [9.363, 2.614, 12.22], [6.67, 7.638, 14.662], [7.372, 3.883, 5.991], [3.384, 2.216, 8.173], [7.768, 0.681, 8.727], [3.17, 9.232, 7.478], [5.41, 7.195, 6.719], [4.113, 3.867, 10.13], [6.763, 6.486, 10.639], [2.452, 6.251, 12.957], [5.585, 6.609, 8.234], [2.811, 0.039, 6.585], [4.078, 9.935, 11.704], [9.612, 7.793, 6.999], [8.996, 4.578, 7.875], [4.389, 8.449, 6.787], [5.712, 3.369, 8.087], [3.429, 6.51, 14.279], [3.41, 0.435, 23.897], [8.175, 7.784, 15.358], [4.883, 0.436, 22.512], [9.002, 0.654, 20.501], [2.118, 9.193, 24.269], [7.403, 7.434, 22.318], [7.028, 1.247, 14.035], [6.106, 9.153, 20.798], [8.13, 9.823, 17.856], [7.406, 3.935, 22.319], [1.814, 7.69, 18.813], [3.41, 3.936, 23.9], [5.995, 5.688, 22.803], [3.489, 1.488, 20.244], [9.504, 4.138, 17.116], [4.878, 7.437, 22.51], [-0.689, 2.185, 24.32], [-0.689, 9.187, 24.322], [6.302, 3.291, 17.029], [8.734, 6.275, 20.074], [8.027, 4.344, 20.258], [5.781, 2.297, 20.748], [0.862, 6.112, 20.568], [2.157, 0.436, 22.311], [4.558, 9.184, 24.325], [9.622, 0.792, 18.573], [8.662, 3.935, 23.9], [0.724, 9.225, 20.709], [0.744, 5.69, 22.798], [0.61, 1.591, 20.543], [2.276, 3.239, 18.897], [0.284, 2.603, 16.834], [0.748, 2.188, 22.796], [-0.374, 7.439, 22.507], [6.328, 5.533, 20.655], [5.998, 2.186, 22.805], [1.666, 10.652, 15.873], [8.594, 2.491, 20.652], [4.082, 3.427, 20.129], [6.961, 7.464, 20.097], [4.882, 3.937, 22.513], [6.41, 9.687, 16.543], [0.747, 9.188, 22.795], [-0.368, 0.437, 22.506], [-0.691, 5.687, 24.322], [4.556, 5.687, 24.326], [3.457, 8.375, 16.688], [1.592, 5.163, 18.87], [8.66, 7.436, 23.899], [7.408, 0.43, 22.319], [8.762, 10.731, 16.066], [-0.161, 3.843, 19.002], [5.75, 1.56, 16.33], [5.226, 0.352, 20.083], [2.155, 3.938, 22.315], [8.665, 0.434, 23.899], [7.369, 5.688, 24.273], [7.371, 2.188, 24.274], [1.65, 9.124, 17.07], [2.115, 5.692, 24.269], [1.733, 10.737, 18.482], [5.656, 4.702, 15.931], [5.996, 9.186, 22.803], [2.151, 7.445, 22.313], [-0.37, 3.938, 22.507], [2.119, 2.189, 24.268], [3.407, 7.438, 23.898], [4.559, 2.186, 24.325], [-0.244, 7.664, 19.648], [3.529, 9.392, 20.583], [7.369, 9.185, 24.276], [3.088, 7.472, 20.336], [3.299, 5.384, 20.084], [3.996, 5.635, 15.824], [8.237, 3.019, 15.889], [1.59, 4.899, 13.389], [-0.168, 6.091, 17.846], [8.714, 1.454, 14.783], [2.126, 10.647, 20.389], [-0.512, 8.619, 17.689], [3.282, 4.017, 15.158], [8.675, 8.969, 19.973], [9.805, 7.142, 16.146], [7.77, 4.136, 18.246], [5.022, 3.486, 18.47], [4.672, 10.103, 18.325], [7.133, 8.003, 18.157], [2.444, 9.204, 12.076], [5.147, 8.499, 17.531], [2.819, 5.626, 17.26], [0.787, 1.956, 18.537], [0.852, 7.871, 15.592], [5.659, 10.766, 14.964], [3.883, 0.613, 14.558], [5.597, 7.192, 15.847], [7.178, 0.478, 19.19], [1.733, 7.589, 12.588], [4.876, 7.45, 19.167]]}, "run_times": ["melt and quench of 2 cells with the learned potential PET-MAD, 64 runs (170 atoms): 2,083 to 6,668 s each on 4 vCPUs (AMD EPYC, Intel Xeon).", "r²SCAN relaxation, 128 runs (170 atoms): 102 to 1,479 s each on 16 vCPUs (AMD EPYC, Intel Xeon).", "HSE06 single point, 4 runs (170 atoms): 487 to 857 s each on 16 vCPUs (AMD EPYC, Intel Xeon)."]}